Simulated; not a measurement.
{"formula": "Ag2HgSnTe3S", "space_group": "Cm", "property": "effective masses", "method": {"name": "r²SCAN+rVV10 without spin–orbit coupling or phonons, as the bare bands' conductivity masses, averaged over each edge's carriers at 300 K", "program": "The DFT code and BoltzTraP2 26.3.1"}, "notes": ["A carrier's mass is the harmonic mean over directions.", "The distance to the next band is the least at one k-point, among the states within 0.1 eV of the edge.", "Spin–orbit coupling on its heavy atoms can change the masses markedly.", "Coordinates of k are in the reciprocal axes of the conventional cell.", "The remaining notes are on the crystal's structure and ground state.", "The ground state's two gaps alone don't show whether spin–orbit coupling has inverted the bands.", "r²SCAN+rVV10 puts Cu's and Ag's filled d levels too high, so such a compound's gap is typically 0.6 to 1.1 eV too narrow, and can close."], "caution": "Some of these results are doubtful; see the notes after them.", "values": {"electron_mass_mₑ": 0.12, "electron_masses_by_direction_mₑ": {"at 15° from the normal to the bc plane": 0.1, "along b": 0.1, "at 15° from c": 0.16}, "electron_density_of_states_mass_mₑ": 0.11, "effective_density_of_conduction_states_at_300_K_per_cm3": 9e+17, "conduction_bottom_at": "Γ", "distance_to_the_next_conduction_band_eV": 1.39, "hole_mass_mₑ": 0.5, "hole_masses_by_direction_mₑ": {"at 11° from the normal to the bc plane": 0.24, "at 11° from c": 0.93, "along b": 1.5}, "hole_density_of_states_mass_mₑ": 1.1, "effective_density_of_valence_states_at_300_K_per_cm3": 3e+19, "valence_top_at": "near k = (0, 0.09, 0)", "distance_to_the_next_valence_band_eV": 0.0}, "structure": {"cell": {"a": 8.739, "b": 8.94, "c": 7.628, "beta": 124.69}, "sites": [["Ag", "4b", 0, 0.219, 0], ["Hg", "2a", 0.5279, 0, 0.4713], ["Sn", "2a", 0.0243, 0, 0.4622], ["Te", "2a", 0.6351, 0, 0.1879], ["Te", "4b", 0.1214, 0.2446, 0.7298], ["S", "2a", 0.1451, 0, 0.2423]], "relaxed_in": "r²SCAN+rVV10", "starting_structure": "a calculated one from the Open Quantum Materials Database"}, "ground_state": {"method": "r²SCAN+rVV10", "program": "dft", "energy_above_hull_meV_per_atom": 46, "magnetic_order": "none"}, "notes_on_the_results": {"notes": ["Spin–orbit coupling may invert these bands, which would make these masses false.", "The gap of these bands, 0.22 eV, is well under HSE06's with spin–orbit coupling, 0.40, so a light band's mass is probably too light."], "on_the_method": {"known_error": "These bands' gap is far from HSE06's, which our tests don't cover, and a light band's mass can then be off by a factor of two or more."}}, "run_times": {"this_property": ["r²SCAN+rVV10 single point with band energies, 6 runs (8 atoms, 100 k-points): from 12 s (bands at 63 k-points) to 25 s (bands at 320 k-points) on 16 vCPUs (AMD EPYC), summing to 1.8 min.", "r²SCAN+rVV10 single point with band energies (8 atoms, 100 k-points, bands at 1 k-point): 16 s on 4 vCPUs (AMD EPYC).", "BoltzTraP2, band interpolation and Boltzmann transport (8 atoms, 4 bands, 750 irreducible k-points): 33 s on 4 vCPUs (AMD EPYC).", "Together these used 33 vCPU-minutes."]}}